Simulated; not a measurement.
{"material": "amorphous Mg₀.₈La₀.₂O₁.₁ on GaN", "family": "amorphous insulators on GaN and silicon carbide", "design": {"channel": "GaN", "host": "Mg", "guest": "La", "share": 0.2, "nitrogen": 0}, "what": "one cell of amorphous Mg₀.₈La₀.₂O₁.₁", "formula": "La12Mg48O66", "method": "Quenched from the melt with the learned potential PET-MAD, which also gave the vibrations, and relaxed with its cell in r²SCAN (our DFT code). The gap with vibrations is from one snapshot, so its difference from the gap at rest is noisy. A gap is at Γ. It passes over one filled level for every 20 anions, and up to as many empty ones that are spread over fewer than ten atoms. The optical permittivity is from r²SCAN in VASP.", "check_against_measurements": {"summary": "Barriers for holes were compared with 18 photoemission values from three groups, mostly of simple oxides on GaN. A change of insulator within one group's values was 0.63 eV off, against 1.03 eV for predicting no change, but among the metal oxides alone it was hardly better than predicting no change. Barriers for electrons failed the same check (1.6 eV off, no better than no change), and oxynitrides, the interface's own dipole and the other properties are unchecked.", "properties": {"barrier for holes": {"bar": "missed, with an error in a change of 0.63 eV, where 0.5 was allowed and predicting no change gives 1.03", "least_change_taken_as_resolved": "0.65 eV"}}, "failed": {"barrier for electrons": "an error in a change of 1.63 eV, against a bar of 0.50 and 1.60 for predicting no change"}}, "known_limit": "Against 12 measured cases on GaN and SiC, ten of this method's conduction edges were within about 0.8 eV, as often high as low. MgO's was about 3 eV too low, and that of an oxide of Al and Ti 1.5 eV too high. So a change in the barrier for electrons between insulators was no better than predicting none.", "caveats": ["By our own rule, a cell is partly crystallised if its cations' strongest Bragg peak is over half a perfect crystal's. Glassy ones have 0.15 to 0.4 of it, and some lie between.", "The hybrid's gaps of these glasses can miss those of real films by about 2 eV either way. Silica's is 9.9 eV against a measured 8.9 (Afanas'ev and Stesmans, 2000), and MgO's barriers on GaN are 2.3 eV for holes and 0.1 for electrons, against a measured 1.2 and 2.8 (Supardan and colleagues, 2019)."], "quench_ps": 14.4, "partly_crystallised": false, "density_g_cm3": 3.882, "optical_permittivity_zz": 3.237, "gap_ev": {"r2scan": 3.367, "hse06": 4.298, "dielectric_dependent_pbe0": 5.555, "dielectric_dependent_pbe0_with_vibrations": 5.264}, "cations": {"La": {"anions_around": 6.75, "median_bond_angstrom": 2.512}, "Mg": {"anions_around": 4.292, "median_bond_angstrom": 2.009}}, "largest_force_left_ev_angstrom": 0.039, "structure_from_learned_potential": {"lattice_angstrom": [[11.854, 0.0, 0.0], [0.0, 11.854, 0.0], [0.0, 0.0, 11.854]], "sites_fractional": [["Mg", 0.3622, 0.3155, 0.0393], ["O", 0.6512, 0.5199, 0.1721], ["O", 0.7768, 0.2883, 0.2459], ["O", 0.2903, 0.1725, 0.9967], ["O", 0.8492, 0.4809, 0.6772], ["Mg", 0.4063, 0.9368, 0.6977], ["Mg", 0.1824, 0.0524, 0.5437], ["Mg", 0.6298, 0.3543, 0.1795], ["O", 0.8766, 0.6768, 0.2165], ["La", 0.69, 0.9045, 0.7096], ["Mg", 0.7104, 0.4007, 0.713], ["O", 0.6083, 0.6633, 0.9696], ["O", 0.8211, 0.4847, 0.4171], ["Mg", 0.6077, 0.6329, 0.7903], ["O", 0.3584, 0.8336, 0.5785], ["La", 0.0964, 0.2155, 0.0012], ["Mg", 0.13, 0.3366, 0.4397], ["O", 0.174, 0.7054, 0.4841], ["Mg", 0.6002, 0.306, 0.9016], ["La", 0.9213, 0.8984, 0.49], ["La", 0.2021, 0.4876, 0.8736], ["La", 0.2411, 0.6886, 0.1043], ["O", 0.1511, 0.2133, 0.5484], ["Mg", 0.3021, 0.4588, 0.6028], ["Mg", 0.3389, 0.7047, 0.7743], ["O", 0.5866, 0.3832, 0.3665], ["O", 0.2049, 0.41, 0.3201], ["Mg", 0.6636, 0.9413, 0.4114], ["Mg", 0.1945, 0.8204, 0.6001], ["O", 0.9494, 0.6929, 0.5029], ["La", 0.8126, 0.7644, 0.9367], ["O", 0.3374, 0.6688, 0.9364], ["Mg", 0.5519, 0.3954, 0.5323], ["O", 0.0823, 0.9486, 0.6197], ["O", 0.6826, 0.0703, 0.117], ["O", 0.0427, 0.8429, 0.3097], ["O", 0.7097, 0.0999, 0.3976], ["Mg", 0.2012, 0.8114, 0.3523], ["Mg", 0.9799, 0.9837, 0.7487], ["Mg", 0.4643, 0.4477, 0.7634], ["Mg", 0.8936, 0.2575, 0.8283], ["O", 0.3037, 0.8366, 0.222], ["Mg", 0.9434, 0.5747, 0.0919], ["Mg", 0.6861, 0.5115, 0.9917], ["Mg", 0.6426, 0.914, 0.0762], ["O", 0.4817, 0.9025, 0.0195], ["O", 0.9303, 0.2472, 0.6527], ["O", 0.5433, 0.021, 0.723], ["O", 0.7058, 0.309, 0.5638], ["O", 0.2032, 0.7924, 0.7584], ["O", 0.692, 0.9421, 0.9137], ["O", 0.4274, 0.34, 0.6309], ["Mg", 0.731, 0.1114, 0.9571], ["Mg", 0.5518, 0.6442, 0.1339], ["O", 0.141, 0.4642, 0.5505], ["O", 0.1616, 0.86, 0.9871], ["O", 0.7977, 0.8921, 0.312], ["O", 0.8435, 0.5602, 0.9584], ["Mg", 0.7687, 0.1756, 0.6503], ["O", 0.6049, 0.7947, 0.1842], ["Mg", 0.0867, 0.3116, 0.6867], ["O", 0.0788, 0.6186, 0.0002], ["Mg", 0.6974, 0.2619, 0.4011], ["Mg", 0.9179, 0.8348, 0.2066], ["Mg", 0.3777, 0.9593, 0.4699], ["O", 0.3455, 0.9893, 0.8462], ["Mg", 0.5233, 0.9951, 0.8866], ["Mg", 0.9326, 0.5124, 0.82], ["O", 0.6434, 0.6568, 0.3975], ["La", 0.2971, 0.9839, 0.067], ["O", 0.1247, 0.608, 0.2637], ["O", 0.2299, 0.3212, 0.7612], ["O", 0.8854, 0.1921, 0.9884], ["O", 0.224, 0.9713, 0.4054], ["O", 0.5855, 0.5402, 0.6213], ["O", 0.4033, 0.598, 0.1852], ["O", 0.7309, 0.8419, 0.5303], ["Mg", 0.1917, 0.9353, 0.8367], ["O", 0.5075, 0.8899, 0.4015], ["Mg", 0.8421, 0.3242, 0.0822], ["Mg", 0.4221, 0.1732, 0.2855], ["Mg", 0.871, 0.382, 0.5443], ["Mg", 0.1268, 0.4532, 0.1858], ["O", 0.9685, 0.3105, 0.4256], ["O", 0.6916, 0.3464, 0.0283], ["O", 0.2178, 0.395, 0.06], ["La", 0.7731, 0.6351, 0.5634], ["Mg", 0.068, 0.6106, 0.5977], ["O", 0.3401, 0.5503, 0.7288], ["La", 0.3986, 0.4374, 0.2927], ["O", 0.0169, 0.3637, 0.8496], ["O", 0.9656, 0.4171, 0.155], ["La", 0.8304, 0.084, 0.2393], ["O", 0.4404, 0.0415, 0.2021], ["O", 0.3716, 0.2599, 0.4015], ["O", 0.5519, 0.149, 0.9367], ["La", 0.4807, 0.6924, 0.5096], ["Mg", 0.203, 0.5589, 0.4089], ["O", 0.7454, 0.7158, 0.7538], ["Mg", 0.9965, 0.6759, 0.3413], ["O", 0.3664, 0.5374, 0.4632], ["O", 0.9637, 0.8509, 0.8503], ["Mg", 0.9855, 0.1747, 0.5118], ["O", 0.4958, 0.7677, 0.7685], ["Mg", 0.4775, 0.7591, 0.938], ["Mg", 0.0186, 0.9521, 0.9973], ["Mg", 0.3369, 0.2227, 0.5494], ["Mg", 0.6845, 0.5143, 0.3333], ["Mg", 0.8978, 0.3902, 0.3052], ["Mg", 0.7256, 0.7422, 0.2804], ["O", 0.4318, 0.3518, 0.8958], ["Mg", 0.4667, 0.8765, 0.2409], ["O", 0.0924, 0.0578, 0.1338], ["O", 0.3392, 0.0669, 0.5991], ["Mg", 0.5339, 0.1323, 0.0976], ["La", 0.367, 0.1874, 0.8041], ["O", 0.9815, 0.0625, 0.3937], ["O", 0.845, 0.0253, 0.658], ["O", 0.7313, 0.2471, 0.7977], ["Mg", 0.1007, 0.0054, 0.2941], ["O", 0.6182, 0.4669, 0.8322], ["O", 0.4754, 0.2786, 0.1632], ["O", 0.0751, 0.0597, 0.8678], ["O", 0.878, 0.9086, 0.0734], ["O", 0.0607, 0.5995, 0.7627], ["Mg", 0.0866, 0.733, 0.8663]]}, "structure_after_r2scan": {"lattice_angstrom": [[11.83, -0.191, 0.263], [-0.191, 12.052, 0.16], [0.263, 0.16, 11.68]], "sites_fractional": [["Mg", 0.3586, 0.3147, 0.0373], ["O", 0.6396, 0.5118, 0.173], ["O", 0.781, 0.288, 0.2496], ["O", 0.2883, 0.1702, 0.0079], ["O", 0.8516, 0.4798, 0.6752], ["Mg", 0.4056, 0.9522, 0.6884], ["Mg", 0.1831, 0.0498, 0.541], ["Mg", 0.6297, 0.3466, 0.1871], ["O", 0.8736, 0.684, 0.2138], ["La", 0.685, 0.8974, 0.7134], ["Mg", 0.7085, 0.4001, 0.7137], ["O", 0.6102, 0.6595, 0.9701], ["O", 0.8263, 0.4827, 0.4143], ["Mg", 0.6111, 0.6277, 0.7984], ["O", 0.3629, 0.8414, 0.5744], ["La", 0.0984, 0.2168, 0.9766], ["Mg", 0.1531, 0.3303, 0.4304], ["O", 0.1774, 0.7032, 0.4878], ["Mg", 0.5967, 0.3056, 0.9093], ["La", 0.9187, 0.8973, 0.4942], ["La", 0.1963, 0.491, 0.8738], ["La", 0.244, 0.6943, 0.1037], ["O", 0.1504, 0.208, 0.5575], ["Mg", 0.3104, 0.4708, 0.5908], ["Mg", 0.3467, 0.7033, 0.7715], ["O", 0.5869, 0.3727, 0.3688], ["O", 0.2112, 0.4311, 0.3099], ["Mg", 0.6636, 0.9433, 0.4108], ["Mg", 0.1968, 0.8156, 0.6049], ["O", 0.9474, 0.6913, 0.505], ["La", 0.8087, 0.7566, 0.9383], ["O", 0.3393, 0.6622, 0.9345], ["Mg", 0.5591, 0.3894, 0.535], ["O", 0.0837, 0.9379, 0.6184], ["O", 0.6865, 0.0779, 0.1249], ["O", 0.0384, 0.8437, 0.3156], ["O", 0.7171, 0.0979, 0.4084], ["Mg", 0.1956, 0.8142, 0.3549], ["Mg", 0.9814, 0.9791, 0.7499], ["Mg", 0.469, 0.4498, 0.7574], ["Mg", 0.8878, 0.2691, 0.825], ["O", 0.3026, 0.8356, 0.2243], ["Mg", 0.9442, 0.5776, 0.095], ["Mg", 0.6842, 0.5062, 0.9961], ["Mg", 0.6907, 0.9232, 0.084], ["O", 0.466, 0.8934, 0.0291], ["O", 0.9276, 0.2498, 0.6553], ["O", 0.5489, 0.0215, 0.7236], ["O", 0.7065, 0.3042, 0.5674], ["O", 0.2143, 0.7931, 0.7649], ["O", 0.6902, 0.9482, 0.9149], ["O", 0.4164, 0.3408, 0.6229], ["Mg", 0.7263, 0.1238, 0.9541], ["Mg", 0.5612, 0.6476, 0.1365], ["O", 0.1466, 0.4545, 0.5591], ["O", 0.1552, 0.8588, 0.9958], ["O", 0.8004, 0.8984, 0.312], ["O", 0.844, 0.5633, 0.9633], ["Mg", 0.7646, 0.17, 0.6559], ["O", 0.62, 0.797, 0.1733], ["Mg", 0.0912, 0.3138, 0.684], ["O", 0.086, 0.6135, 0.0024], ["Mg", 0.6973, 0.255, 0.4059], ["Mg", 0.9215, 0.8416, 0.2058], ["Mg", 0.3801, 0.9606, 0.4488], ["O", 0.3458, 0.9927, 0.8471], ["Mg", 0.5227, 0.9947, 0.8958], ["Mg", 0.929, 0.5171, 0.8183], ["O", 0.6448, 0.6477, 0.3926], ["La", 0.2896, 0.9845, 0.0711], ["O", 0.1159, 0.6143, 0.2607], ["O", 0.2074, 0.2901, 0.7988], ["O", 0.8856, 0.1976, 0.9851], ["O", 0.2232, 0.9751, 0.3983], ["O", 0.5908, 0.5205, 0.6292], ["O", 0.4061, 0.6096, 0.1845], ["O", 0.7156, 0.8331, 0.5289], ["Mg", 0.1928, 0.9314, 0.8403], ["O", 0.5111, 0.8825, 0.385], ["Mg", 0.8462, 0.3277, 0.0794], ["Mg", 0.3786, 0.1811, 0.2732], ["Mg", 0.8782, 0.3803, 0.5443], ["Mg", 0.1268, 0.4603, 0.1772], ["O", 0.9829, 0.3118, 0.4231], ["O", 0.6939, 0.3421, 0.032], ["O", 0.2172, 0.3947, 0.0527], ["La", 0.7693, 0.6292, 0.5633], ["Mg", 0.0657, 0.6047, 0.5952], ["O", 0.3432, 0.5483, 0.7259], ["La", 0.4071, 0.4481, 0.2869], ["O", 0.009, 0.3758, 0.848], ["O", 0.9655, 0.4221, 0.1522], ["La", 0.8408, 0.0924, 0.2417], ["O", 0.4285, 0.0464, 0.2147], ["O", 0.3212, 0.2658, 0.3896], ["O", 0.5473, 0.1468, 0.9461], ["La", 0.4856, 0.7078, 0.5001], ["Mg", 0.2064, 0.5683, 0.3987], ["O", 0.751, 0.7109, 0.7535], ["Mg", 0.9867, 0.6745, 0.3397], ["O", 0.3713, 0.5522, 0.4534], ["O", 0.9672, 0.8452, 0.855], ["Mg", 0.9874, 0.1766, 0.5158], ["O", 0.5074, 0.7589, 0.767], ["Mg", 0.4801, 0.7554, 0.9419], ["Mg", 0.0135, 0.952, 0.9977], ["Mg", 0.3296, 0.2247, 0.5442], ["Mg", 0.691, 0.5094, 0.3301], ["Mg", 0.9048, 0.387, 0.3067], ["Mg", 0.7262, 0.7496, 0.2835], ["O", 0.4338, 0.3465, 0.8889], ["Mg", 0.4712, 0.8777, 0.2168], ["O", 0.0716, 0.0511, 0.1369], ["O", 0.3453, 0.0697, 0.5834], ["Mg", 0.535, 0.1314, 0.1108], ["La", 0.368, 0.1868, 0.8059], ["O", 0.9825, 0.0638, 0.4005], ["O", 0.8475, 0.0216, 0.6594], ["O", 0.7263, 0.2455, 0.8035], ["Mg", 0.0969, 0.0054, 0.2966], ["O", 0.6219, 0.465, 0.8411], ["O", 0.469, 0.2814, 0.1629], ["O", 0.0786, 0.0521, 0.8649], ["O", 0.8642, 0.9069, 0.0723], ["O", 0.0614, 0.6056, 0.7616], ["Mg", 0.0879, 0.7309, 0.8685]]}, "run_times": ["r²SCAN and HSE06 on the channel's crystal in our DFT code (4 atoms): 11 s on 16 vCPUs (Intel Xeon).", "melt, quench and vibrations of the glass with PET-MAD, 6 runs (126 atoms): 1,002 to 2,464 s each on 4 vCPUs (AMD EPYC, Intel Xeon).", "r²SCAN relaxation of the glass in our DFT code, 6 runs (126 atoms): 178 to 383 s each on 16 vCPUs (AMD EPYC, Intel Xeon).", "levels of the glass in our DFT code, once with HSE06 and twice with dielectric-dependent PBE0, 6 runs (126 atoms): 284 to 640 s each on 16 vCPUs (AMD EPYC, Intel Xeon).", "melt and quench of the insulator on the channel with PET-MAD, 10 runs (303 atoms): 754 to 2,238 s each on 16 vCPUs (AMD EPYC, Intel Xeon).", "r²SCAN relaxation of the stack in our DFT code, 10 runs (393 atoms): 368 to 1,108 s each on 16 vCPUs (AMD EPYC, Intel Xeon)."]}